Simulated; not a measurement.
{"formula": "YCoGa5", "space_group": "P4/mmm", "property": "surface energy and work function", "of": {"face": "(1 0 0)", "termination": "half a plane of Ga, with YCoGa2 at 2.09 Å beneath it as cut"}, "method": {"name": "r²SCAN on a slab", "program": "dft", "known_error": "In our r²SCAN tests, work functions were 0.2 eV too low on average and up to 0.7 (37 faces of 16 crystals), and five elements' mean surface energies within 21% of measurement; compounds' are untested."}, "notes": ["The slab has no spin, so any moment that Co would take up at the face is left out.", "The surface stress is rough: in our test on one face of a metal, it went from 0.8 to 1.9 N/m with the mesh and the thickness.", "The cut leaves half of one plane on each side, and a face that ends in a whole plane can have very different values.", "The cut breaks 24.7 Ga–Ga (2.54 to 2.97 Å), 14.1 Y–Ga (2.96 to 2.97 Å) and 7.1 Co–Ga (2.45 Å) bonds per nm², for the two new faces together.", "The slab is bare and stoichiometric. A learned potential (PET-OMat) chose its cut and starting positions, from which r²SCAN relaxed it. A reconstruction may have been missed, and no other thickness was tried."], "structure": {"cell": {"a": 4.186, "c": 6.761}, "sites": [["Y", "1a", 0, 0, 0], ["Co", "1b", 0, 0, 0.5], ["Ga", "1c", 0.5, 0.5, 0], ["Ga", "4i", 0, 0.5, 0.3123]], "relaxed_in": "r²SCAN", "starting_structure": "a calculated one from the Materials Project", "slab": {"atoms": 56, "thickness_A": 16.7, "surface_cell": {"a": 4.19, "b": 13.52, "gamma": 90.0}}}, "values": {"surface_energy_J_per_m2": 1.39, "work_function_eV": 4.36, "tensile_surface_stress_averaged_over_directions_N_per_m": 1.7, "outer_atoms_move_out_from_slab_middle_A": {"Ga": -0.02}}, "ground_state": {"method": "r²SCAN", "program": "dft", "energy_above_hull_meV_per_atom": 0, "magnetic_order": "none"}, "notes_on_the_results": {"notes": ["Another cut of this face gives 1.3 J/m², as the mean of its two sides."]}, "run_times": {"this_property": ["The learned potential PET-OMat, first guess at the structure, which DFT may not use (7 atoms): 8 s on 4 vCPUs (AMD EPYC).", "The learned potential PET-OMat, screening and relaxations of candidate slabs, 4 runs (at most 112 atoms): from 41 s (1 face) to 3.6 min (13 faces) on 16 vCPUs (AMD EPYC), summing to 6.2 min.", "r²SCAN relaxation in a fixed cell, 5 runs (cell with vacuum): from 9 s (14 atoms, 81 k-points, 4 steps) to 1.7 min (56 atoms, 27 k-points, 6 steps) on 16 vCPUs (AMD EPYC), summing to 4.7 min.", "r²SCAN single point, 4 runs: from 19 s (7 atoms, 1,690 k-points) to 47 s (7 atoms, 1,729 k-points) on 4 vCPUs (AMD EPYC), summing to 2.2 min.", "r²SCAN single point, 6 runs: from 20 s (14 atoms, 832 k-points) to 88 s (56 atoms, 52 k-points, cell with vacuum) on 16 vCPUs (AMD EPYC), summing to 5.3 min.", "Together these used 4.5 vCPU-hours.", "These runs were for 5 cuts of its faces together."]}}